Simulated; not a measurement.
{"formula": "Sr3Ga2GeSi", "space_group": "Imm2", "property": "relaxed structure and formation energy", "method": {"name": "r²SCAN", "program": "dft", "known_error": "On alloys and other crystals with few anions or none in our tests, it missed measured formation enthalpies by 0.05 eV per atom and volumes by 1.5% on average. Its competing phases and elements may have used any of our builds. Put on one zero, their energies agreed within 0.13 meV per atom in nine of ten, but about one magnetic run in fifty ended in another state."}, "notes": ["A learned potential took the relaxation's first steps, and DFT finished it. No distortion of lower symmetry was looked for, except any that an order of spins or orbitals brings, so the crystal may be unstable against one.", "The hull is built from a list of measured and predicted phases of these elements, in the same method. Most of those were relaxed by a learned potential and then loosely by DFT, which in a few left the potential's cell as it was.", "The states at the Fermi level are averaged over about 0.1 eV.", "A label such as Sr1 counts that element's sites, in the structure's order.", "Our list of phases has no other structure of this formula, so none was compared."], "values": {"formation_energy_eV_per_atom": -0.641, "energy_above_hull_meV_per_atom": 0, "cohesive_energy_eV_per_atom": 3.44, "band_gap_eV": 0.0, "states_at_fermi_level_per_eV_per_atom": 0.27, "unenhanced_sommerfeld_coefficient_mJ_per_K2_per_mol_of_atoms": 0.63, "density_g_per_cm3": 4.39, "volume_Å3_per_atom": 27.19, "magnetic_order": "none", "dimensions_of_bonding": 3, "is_polar": true, "nearest_neighbours_Å": {"Ga–Ga": 2.44, "Ga–Si": 2.5, "Ga–Ge": 2.54, "Sr–Ga": 3.27, "Sr–Ge": 3.29}, "neighbours": {"Sr1": "2 Ga at 3.27 Å, 4 Si at 3.30 Å, 1 Ge at 3.38 Å and 8 Sr (2 at 4.04, 4 at 4.08 and 2 at 4.19 Å)", "Sr2": "4 Ge at 3.29 Å, 2 Ga at 3.30 Å, 1 Si at 3.41 Å and 8 Sr (2 at 4.06, 4 at 4.08 and 2 at 4.19 Å)", "Sr3": "8 Ga at 3.41 Å, 2 Si at 3.53 Å, 2 Ge at 3.57 Å and 4 Sr (2 at 4.04 and 2 at 4.06 Å)", "Ga1": "1 Ga at 2.44 Å, 2 Si at 2.50 Å and 6 Sr (2 at 3.27 and 4 at 3.41 Å)", "Ga2": "1 Ga at 2.44 Å, 2 Ge at 2.54 Å and 6 Sr (2 at 3.30 and 4 at 3.41 Å)", "Ge": "2 Ga at 2.54 Å (111° apart) and 7 Sr (4 at 3.29, 1 at 3.38 and 2 at 3.57 Å)", "Si": "2 Ga at 2.50 Å (114° apart) and 7 Sr (4 at 3.30, 1 at 3.41 and 2 at 3.53 Å)"}, "lowest_mixture_of_other_formulas": [{"formula": "Sr3Ga2Ge2", "space_group": "Immm", "share_of_atoms": 0.5, "formation_energy_eV_per_atom": -0.697, "structure_is_by_analogy": true}, {"formula": "Sr3Ga2Si2", "space_group": "Immm", "share_of_atoms": 0.5, "formation_energy_eV_per_atom": -0.585, "structure_is_by_analogy": true}], "energy_above_that_mixture_meV_per_atom": 0}, "structure": {"cell": {"a": 4.185, "b": 4.795, "c": 18.969}, "sites": [["Sr", "2a", 0, 0, 0], ["Sr", "2a", 0, 0, 0.3658], ["Sr", "2b", 0, 0.5, 0.6823], ["Ga", "2b", 0, 0.5, 0.1176], ["Ga", "2b", 0, 0.5, 0.2464], ["Ge", "2a", 0, 0, 0.822], ["Si", "2a", 0, 0, 0.5454]], "relaxed_in": "r²SCAN", "before_relaxation": {"source": "a calculated one from the Open Quantum Materials Database", "space_group": "Imm2", "cell": {"a": 4.207, "b": 4.791, "c": 19.138}, "sites": [["Sr", "2a", 0, 0, 0], ["Sr", "2a", 0, 0, 0.3658], ["Sr", "2b", 0, 0.5, 0.6818], ["Ga", "2b", 0, 0.5, 0.1169], ["Ga", "2b", 0, 0.5, 0.2463], ["Ge", "2a", 0, 0, 0.8227], ["Si", "2a", 0, 0, 0.5444]]}}, "notes_on_the_results": {"notes": ["The formation energy is relative to fcc Sr (ferromagnetic in r²SCAN, unlike the real metal; the moments lower that metal by about 8 meV per Sr atom), α-Ga, diamond Ge and diamond Si.", "No moments survive from a start with parallel spins.", "Its electrons could fill whole bands, but these overlap the next by at least 1.47 eV."]}, "run_times": {"relaxation_and_ground_state": ["The learned potential PET-MAD, first guess at the structure, which DFT may not use (7 atoms): 9 s on 4 vCPUs (AMD EPYC).", "r²SCAN single point, 4 runs (7 atoms): from 11 s (160 k-points, light settings) to 24 s (512 k-points) on 4 vCPUs (AMD EPYC), summing to 74 s.", "r²SCAN relaxation (7 atoms, 200 k-points, 5 steps): 10 s on 16 vCPUs (AMD EPYC).", "r²SCAN single point with band energies (7 atoms, 288 k-points, bands at 239 k-points): 12 s on 16 vCPUs (AMD EPYC).", "Together these used 11 vCPU-minutes."]}}